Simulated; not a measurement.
{"formula": "Bi2CuO4", "space_group": "I4/mmm", "property": "orbital make-up of the electronic states", "method": {"name": "r²SCAN+U (U = 3 eV on Cu), with Löwdin's projections of the states", "program": "our DFT code", "known_error": "In our tests on eleven compounds of Cr to Ni, VASP's U, which acts on other orbitals than our DFT code's, gave the d states 1 to 9 points more of the valence edge, in one made the lowest empty state another band's, and moved the d states' centre up by up to 0.4 eV and the anion's p down by up to 0.6 in the five where those were compared, while another choice of orbitals often changes a share by 10 to 60% of itself."}, "notes": ["Our DFT code projects the states on free atoms' orbitals, made orthogonal by Löwdin's method, and our own script averages over energy, so counts and shares are approximate.", "A shell's centre is the mean energy of the middle 80% of its filled states, over all its element's atoms, and its marks are the means around their 10% and 90% points. Its count includes its share of the bonds, so a formally empty shell has one too.", "What a shell has below the lowest energy that is counted, as in the 2s bands of N, O and F, is left out, so its count can be short.", "Energies are from the valence-band top, and states are counted down to −12 eV, or −17 for Bi 6s. A shell may have gaps between its marks, so its centre is a mean and needn't be a level. Weight in a distant band can pull a mark far out, and the centre too.", "The U lowers the filled states of the shell that it acts on and raises the empty ones, so these figures depend on its size.", "The shares of the highest filled and the lowest empty state are means over any states that are degenerate with them. Those within 0.3 eV can differ, since a flatter band nearby can outweigh that state.", "The rest of the states lies in shells that aren't named, such as most elements' outer s, or in no orbital, as between the atoms. Most metals' empty p shells aren't projected on, so their neighbours' counts and shares take in part of that weight.", "These states are calculated without spin–orbit coupling, which would split Bi 6p.", "The remaining notes are on the crystal's structure and ground state.", "In our tests on ten oxides and oxychlorides of divalent Cu, the gap in r²SCAN with a U missed measured ones by 0.4 eV on average, and was from 1.0 too narrow to 0.4 too wide.", "r²SCAN+U can choose the wrong magnetic order, or give one to a crystal that really has none.", "Where Cu is beyond divalent, the gap and the moments can be false: r²SCAN with a U gave both to LaCuO₃, whose films are paramagnetic metals (Wang et al., arXiv:2504.07369, 2025)."], "caution": "The crystal's structure or ground state is in some doubt; see the notes after the results.", "structure": {"cell": {"a": 3.934, "c": 12.42}, "sites": [["Bi", "4e", 0, 0, 0.3519], ["Cu", "2a", 0, 0, 0], ["O", "4c", 0, 0.5, 0], ["O", "4d", 0, 0.5, 0.25]], "relaxed_in": "r²SCAN+U (U = 3 eV on Cu)", "starting_structure": "a calculated one from the Alexandria database"}, "values": {"filled_shells": {"Bi 6s": {"electrons_per_atom": 1.8, "centre_eV": -8.38, "lower_mark_eV": -10.3, "upper_mark_eV": -0.7}, "Bi 6p": {"electrons_per_atom": 1.3, "centre_eV": -3.91, "lower_mark_eV": -5.5, "upper_mark_eV": -2.0}, "Cu 3d": {"electrons_per_atom": 9.3, "centre_eV": -4.1, "lower_mark_eV": -5.7, "upper_mark_eV": -2.2}, "O 2p": {"electrons_per_atom": 5.0, "centre_eV": -2.73, "lower_mark_eV": -5.9, "upper_mark_eV": -0.6}}, "shares_within_0.3_eV_of_the_valence_band_top_percent": {"O 2p": 76, "Bi 6s": 17, "Cu 3d": 3, "Bi 6p": 1, "the rest": 2}, "shares_within_0.3_eV_of_the_conduction_band_bottom_percent": {"Cu 3d": 64, "O 2p": 18, "Bi 6p": 1, "the rest": 16}, "shares_of_the_highest_filled_state_percent": {"O 2p": 74, "Bi 6s": 19, "Cu 3d": 4, "the rest": 2}, "shares_of_the_lowest_empty_state_percent": {"Cu 3d": 68, "O 2p": 13, "Bi 6p": 1, "the rest": 18}}, "ground_state": {"method": "r²SCAN+U", "program": "our DFT code", "energy_above_hull_meV_per_atom": 121, "magnetic_order": "antiferromagnetic"}, "notes_on_the_results": {"notes": ["The remaining notes are on the crystal's structure and ground state.", "The crystal lies 121 meV per atom above another structure of this formula, a measured one (COD 1006031) in space group P4/ncc.", "The electrons with a U may settle in several states, and this is the lowest that a search found in this cell."]}, "run_times": {"this_property": ["Our DFT code, r²SCAN+U single point with density of states (14 atoms, 6×6×6 k-mesh, 1,210-point k-mesh for the density of states, spin-polarised): 56 s on 16 vCPUs (AMD EPYC)."]}}